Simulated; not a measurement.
{"material": "amorphous Mg₂Sc₂O₅ on monolayer WS₂", "family": "amorphous insulators on monolayer channels", "design": {"channel": "WS2", "host": "Mg", "guest": "Sc", "share": 0.5, "nitrogen": 0}, "what": "one periodic stack of amorphous Mg₂Sc₂O₅ and monolayer WS₂, with two interfaces", "formula": "Mg28Sc28W12H8O74S24", "method": "A stack is periodic, with one perfect trigonal prismatic sheet of 12 formula units between the two faces of a film of the insulator. The film was melted and quenched alone by the learned potential PET-MAD, with every mass set to 25 u, and four hydrogens on each face, which extra anions balance (two H₂O in an oxide). Restraints kept it within 21 Å, the anions apart, and each hydrogen on an anion near its face. That potential, with D3's dispersion, laid the sheet on the film and set the stack's height. Then r²SCAN+rVV10 relaxed its atoms for up to about eight steps at Γ, and r²SCAN at one other k-point lined up the sheet and the film's middle by the potentials at their atoms. The insulator's edges are medians over 6 cells of the glass alone, which PET-MAD quenched and r²SCAN relaxed. They are from PBE0 with 1/ε∞ of exact exchange, in one snapshot of PET-MAD's zero-point and 300 K vibrations. The sheet is cut from the 2H crystal, as r²SCAN+rVV10 relaxes that. Its edges are the free sheet's in HSE06, each moved as spin–orbit coupling moves r²SCAN's. The code is our DFT code, but for the crystal, the spin–orbit shifts and the glass's ε∞, which are VASP's.", "check_against_measurements": {"summary": "This method failed its check, against 20 barriers for holes by photoemission on MoS₂ and WS₂ of one or more layers. A change of insulator was 1.31 eV off (root mean square), where 0.5 was allowed and predicting no change gives 1.28. The values were 1.0 eV off, and the worst, one each of TiO₂ and ZnO, 2.5 eV. Three changes of channel on silica were 0.95 eV off, against 0.57. Six conduction edges by internal photoemission were from 0.4 eV too low to 1.4 eV too high. These figures are from before hydrogen was tethered to the anions in the melt. The channel's gap, which the barrier for electrons subtracts, is unchecked, as are the density, the permittivity and the bonds.", "properties": {}}, "caveats": ["The barriers rest on the dipoles of the film's faces, which the potential and the assumed amount of hydrogen set, and the standard errors leave that out. The potential feels no long-range field, and nothing keeps a film unpolarised. So a stack's barriers are for the film's middle, between faces whose own can differ by 2 eV. An insulator that is grown on a sheet may meet it quite differently, and its screening of the sheet's gap isn't included.", "A stack has a gap if r²SCAN gives it over 0.3 eV at its one k-point. The others are averaged in, and the mean is unsound if they are the majority.", "By our own rule, a cell is partly crystallised if its cations' strongest Bragg peak is over half a perfect crystal's. Glassy ones have 0.15 to 0.4 of it, and some lie between.", "The hybrid's gaps of these glasses can miss those of real films by about 2 eV either way. Silica's is 9.9 eV against a measured 8.9 (Afanas'ev and Stesmans, 2000).", "The quick quench leaves defects in some films, such as molecules of water, or silicon with under four anions."], "this_stack": {"electron_barrier_ev": 2.392, "hole_barrier_ev": 1.29, "r2scan_gap_at_one_k_point_ev": 1.988}, "mean_of_all_stacks": {"electron_barrier_ev": 2.546, "hole_barrier_ev": 1.136, "percent_with_a_gap": 100.0}, "partly_crystallised": false, "strongest_bragg_peak_of_the_cations": 0.472, "closest_pair_across_without_hydrogen": {"atoms": "S–O", "angstrom": 3.03}, "hydrogens_on_no_anion": 0, "oxygens_with_two_or_more_hydrogens": 0, "quench_ps": 14.7, "structure_from_learned_potential": {"lattice_angstrom": [[10.97, 0.0, 0.0], [-5.485, 9.5, 0.0], [0.0, 0.0, 24.118]], "sites_fractional": [["W", 0.1589, 0.6646, 0.0536], ["S", 0.8256, 0.3314, 0.9872], ["S", 0.8214, 0.3307, 0.1167], ["W", 0.3243, 0.9975, 0.0534], ["S", 0.9917, 0.6662, 0.989], ["S", 0.9907, 0.6626, 0.1166], ["W", 0.1578, 0.1639, 0.0537], ["S", 0.825, 0.8308, 0.9886], ["S", 0.8247, 0.832, 0.1184], ["W", 0.326, 0.4981, 0.0549], ["S", 0.9911, 0.1639, 0.9886], ["S", 0.9899, 0.165, 0.1168], ["W", 0.491, 0.8312, 0.0535], ["S", 0.1598, 0.4956, 0.9908], ["S", 0.1563, 0.4972, 0.1184], ["W", 0.4914, 0.331, 0.0532], ["S", 0.1575, 0.9977, 0.9888], ["S", 0.1578, 0.9977, 0.1187], ["W", 0.6578, 0.6645, 0.0535], ["S", 0.3238, 0.3319, 0.9892], ["S", 0.3254, 0.3308, 0.1189], ["W", 0.8234, 0.9971, 0.053], ["S", 0.4903, 0.6636, 0.9892], ["S", 0.4922, 0.6656, 0.1191], ["W", 0.6568, 0.1639, 0.052], ["S", 0.324, 0.8304, 0.9884], ["S", 0.3244, 0.8312, 0.1186], ["W", 0.8231, 0.497, 0.0522], ["S", 0.4896, 0.1642, 0.9878], ["S", 0.4916, 0.1649, 0.1177], ["W", 0.9914, 0.8322, 0.0537], ["S", 0.6568, 0.4981, 0.9879], ["S", 0.6585, 0.4977, 0.1176], ["W", 0.9896, 0.3304, 0.0532], ["S", 0.6573, 0.9967, 0.9877], ["S", 0.6578, 0.9994, 0.1177], ["O", 0.085, 0.8427, 0.8507], ["Mg", 0.7567, 0.3256, 0.4843], ["O", 0.7797, 0.3159, 0.6978], ["O", 0.4908, 0.9509, 0.464], ["Sc", 0.1725, 0.2426, 0.7271], ["O", 0.0848, 0.3009, 0.8571], ["Mg", 0.5014, 0.5049, 0.7329], ["Mg", 0.9649, 0.114, 0.8211], ["O", 0.3665, 0.3589, 0.3214], ["O", 0.4645, 0.5233, 0.6506], ["Mg", 0.6851, 0.8718, 0.7849], ["Mg", 0.9417, 0.04, 0.6246], ["Sc", 0.7957, 0.6022, 0.285], ["Sc", 0.5622, 0.2602, 0.6948], ["O", 0.4465, 0.7416, 0.6046], ["O", 0.5501, 0.6821, 0.7673], ["Sc", 0.4894, 0.1454, 0.5673], ["Mg", 0.943, 0.2528, 0.4157], ["Sc", 0.2513, 0.0134, 0.6759], ["O", 0.3299, 0.3238, 0.5353], ["Mg", 0.4504, 0.0093, 0.3122], ["Sc", 0.5531, 0.9178, 0.6515], ["O", 0.971, 0.7494, 0.2362], ["O", 0.1787, 0.336, 0.6542], ["O", 0.4558, 0.0419, 0.6754], ["Mg", 0.1078, 0.8266, 0.4544], ["O", 0.7635, 0.0699, 0.8349], ["O", 0.1406, 0.1497, 0.4063], ["O", 0.5449, 0.2379, 0.493], ["O", 0.3178, 0.5938, 0.3635], ["O", 0.0822, 0.5373, 0.6558], ["O", 0.2953, 0.0919, 0.5978], ["Sc", 0.6813, 0.8796, 0.3189], ["Mg", 0.08, 0.6028, 0.5736], ["Mg", 0.4067, 0.0665, 0.4395], ["O", 0.4531, 0.3358, 0.8616], ["O", 0.529, 0.6826, 0.289], ["Sc", 0.0191, 0.4272, 0.8321], ["O", 0.8388, 0.8348, 0.3086], ["O", 0.1883, 0.5037, 0.5651], ["O", 0.6941, 0.8919, 0.504], ["Sc", 0.3344, 0.6573, 0.2839], ["O", 0.8594, 0.4059, 0.4154], ["Sc", 0.0383, 0.909, 0.7784], ["Sc", 0.8317, 0.577, 0.4089], ["Mg", 0.8256, 0.4951, 0.7458], ["O", 0.3911, 0.8141, 0.819], ["Sc", 0.5066, 0.571, 0.3676], ["O", 0.9116, 0.199, 0.6013], ["O", 0.3287, 0.6804, 0.4783], ["O", 0.1465, 0.1246, 0.7959], ["O", 0.0477, 0.7323, 0.5266], ["O", 0.7402, 0.0393, 0.261], ["O", 0.6189, 0.7632, 0.4037], ["O", 0.1128, 0.3316, 0.4709], ["O", 0.5537, 0.1599, 0.7776], ["Mg", 0.842, 0.5908, 0.5457], ["Mg", 0.4338, 0.4778, 0.2511], ["Mg", 0.7623, 0.0567, 0.5526], ["Mg", 0.9952, 0.3338, 0.5352], ["O", 0.8114, 0.1759, 0.4829], ["Sc", 0.4384, 0.9565, 0.7586], ["O", 0.048, 0.3443, 0.3461], ["O", 0.801, 0.6868, 0.6048], ["O", 0.232, 0.0162, 0.489], ["O", 0.3021, 0.8175, 0.288], ["O", 0.9495, 0.6935, 0.7313], ["O", 0.7194, 0.5478, 0.4819], ["Mg", 0.0918, 0.3159, 0.2687], ["O", 0.0982, 0.5888, 0.8851], ["Mg", 0.272, 0.1592, 0.3482], ["Mg", 0.1941, 0.752, 0.8371], ["Mg", 0.1418, 0.8085, 0.3255], ["O", 0.7766, 0.3983, 0.2937], ["O", 0.5502, 0.3142, 0.6151], ["O", 0.4406, 0.1517, 0.3649], ["Mg", 0.9412, 0.4443, 0.3392], ["Mg", 0.7052, 0.7299, 0.4717], ["Sc", 0.1625, 0.1676, 0.4902], ["O", 0.0413, 0.1235, 0.24], ["O", 0.8941, 0.4421, 0.5459], ["Sc", 0.4879, 0.8178, 0.5249], ["O", 0.5707, 0.0172, 0.5762], ["O", 0.027, 0.0361, 0.5508], ["Sc", 0.3569, 0.6415, 0.7758], ["Mg", 0.9338, 0.7785, 0.6635], ["Sc", 0.9642, 0.3261, 0.6662], ["O", 0.5306, 0.6208, 0.5279], ["Sc", 0.6191, 0.6887, 0.6031], ["O", 0.6708, 0.5307, 0.3595], ["Sc", 0.3118, 0.4983, 0.5007], ["O", 0.3062, 0.4241, 0.7688], ["O", 0.6094, 0.4803, 0.2489], ["O", 0.5426, 0.1618, 0.2605], ["O", 0.2419, 0.8508, 0.3994], ["O", 0.9644, 0.2329, 0.7426], ["Mg", 0.5152, 0.4077, 0.4888], ["O", 0.3468, 0.2276, 0.6977], ["O", 0.228, 0.9006, 0.7493], ["O", 0.4009, 0.4467, 0.4337], ["O", 0.348, 0.7358, 0.704], ["O", 0.9675, 0.6374, 0.3429], ["O", 0.6338, 0.9816, 0.7328], ["Sc", 0.1255, 0.9261, 0.5611], ["Mg", 0.6034, 0.3308, 0.8188], ["O", 0.5495, 0.9365, 0.3584], ["O", 0.9403, 0.3237, 0.2292], ["Sc", 0.2871, 0.5586, 0.6394], ["O", 0.8442, 0.0459, 0.3819], ["Sc", 0.7536, 0.1847, 0.7649], ["Mg", 0.0009, 0.9337, 0.257], ["O", 0.1314, 0.5872, 0.7789], ["O", 0.7284, 0.9054, 0.6259], ["O", 0.8152, 0.3744, 0.8124], ["Mg", 0.2638, 0.3038, 0.8387], ["O", 0.9204, 0.7999, 0.431], ["O", 0.1278, 0.815, 0.6364], ["O", 0.1235, 0.9782, 0.321], ["O", 0.2602, 0.4835, 0.2404], ["Sc", 0.1384, 0.7012, 0.7085], ["Sc", 0.9667, 0.9559, 0.3756], ["O", 0.0438, 0.9925, 0.6837], ["O", 0.8728, 0.9132, 0.7977], ["Sc", 0.5647, 0.3196, 0.3062], ["Sc", 0.6801, 0.9863, 0.4327], ["Mg", 0.7398, 0.2233, 0.2506], ["Sc", 0.36, 0.3155, 0.6183], ["O", 0.6245, 0.4306, 0.7473], ["Mg", 0.2218, 0.376, 0.385], ["Sc", 0.374, 0.7806, 0.4045], ["H", 0.0307, 0.1396, 0.2013], ["H", 0.0068, 0.7246, 0.2044], ["H", 0.9738, 0.4075, 0.2076], ["H", 0.833, 0.062, 0.2478], ["H", 0.116, 0.5805, 0.9234], ["H", 0.7297, 0.0741, 0.8712], ["H", 0.4687, 0.3505, 0.9009], ["H", 0.0218, 0.8132, 0.8817]]}, "structure_after_r2scan": {"lattice_angstrom": [[10.97, 0.0, 0.0], [-5.485, 9.5, 0.0], [0.0, 0.0, 24.118]], "sites_fractional": [["W", 0.1147, 0.5938, 0.0526], ["S", 0.7802, 0.2604, 0.9864], ["S", 0.7792, 0.2589, 0.1166], ["W", 0.2814, 0.928, 0.0524], ["S", 0.9476, 0.5943, 0.9877], ["S", 0.9472, 0.5927, 0.1174], ["W", 0.1141, 0.0945, 0.0516], ["S", 0.7812, 0.7598, 0.9869], ["S", 0.7802, 0.7606, 0.1176], ["W", 0.282, 0.4275, 0.0524], ["S", 0.9466, 0.0933, 0.9863], ["S", 0.9457, 0.0934, 0.1157], ["W", 0.4476, 0.7604, 0.0525], ["S", 0.1153, 0.4264, 0.9881], ["S", 0.1146, 0.4261, 0.117], ["W", 0.4477, 0.2599, 0.052], ["S", 0.1139, 0.927, 0.9875], ["S", 0.1148, 0.9293, 0.117], ["W", 0.6147, 0.5938, 0.0523], ["S", 0.2811, 0.2609, 0.9869], ["S", 0.2813, 0.2603, 0.1173], ["W", 0.7797, 0.926, 0.0516], ["S", 0.4479, 0.5941, 0.9871], ["S", 0.4485, 0.5937, 0.1177], ["W", 0.613, 0.0931, 0.0517], ["S", 0.2817, 0.7615, 0.9877], ["S", 0.2811, 0.7608, 0.1178], ["W", 0.7805, 0.4266, 0.0521], ["S", 0.4467, 0.0934, 0.9865], ["S", 0.448, 0.0941, 0.1175], ["W", 0.9472, 0.7606, 0.0527], ["S", 0.6148, 0.4274, 0.9872], ["S", 0.614, 0.4263, 0.1173], ["W", 0.9469, 0.2605, 0.0516], ["S", 0.613, 0.926, 0.9866], ["S", 0.6141, 0.9273, 0.1172], ["O", 0.0839, 0.84, 0.8515], ["Mg", 0.7695, 0.3477, 0.4837], ["O", 0.7905, 0.3342, 0.6974], ["O", 0.5059, 0.9736, 0.4632], ["Sc", 0.1759, 0.2579, 0.7292], ["O", 0.0918, 0.3071, 0.8614], ["Mg", 0.5051, 0.5161, 0.7344], ["Mg", 0.9723, 0.1205, 0.8277], ["O", 0.3833, 0.3808, 0.3212], ["O", 0.4728, 0.5431, 0.6517], ["Mg", 0.694, 0.8865, 0.785], ["Mg", 0.9486, 0.0582, 0.6241], ["Sc", 0.8094, 0.6252, 0.2832], ["Sc", 0.5732, 0.2791, 0.694], ["O", 0.4551, 0.7592, 0.6043], ["O", 0.5576, 0.6971, 0.7675], ["Sc", 0.4885, 0.1645, 0.5645], ["Mg", 0.9544, 0.2729, 0.415], ["Sc", 0.2611, 0.0374, 0.6793], ["O", 0.3412, 0.3413, 0.5361], ["Mg", 0.4658, 0.029, 0.3112], ["Sc", 0.5558, 0.9344, 0.6533], ["O", 0.9715, 0.7689, 0.2288], ["O", 0.1858, 0.356, 0.657], ["O", 0.4626, 0.0602, 0.6787], ["Mg", 0.1268, 0.8518, 0.4572], ["O", 0.7742, 0.0873, 0.8351], ["O", 0.1579, 0.1658, 0.4066], ["O", 0.5586, 0.2625, 0.4921], ["O", 0.3325, 0.6138, 0.3649], ["O", 0.0945, 0.5615, 0.654], ["O", 0.3006, 0.1143, 0.6013], ["Sc", 0.6957, 0.8989, 0.3193], ["Mg", 0.0947, 0.6174, 0.5705], ["Mg", 0.4246, 0.0917, 0.4387], ["O", 0.4635, 0.3524, 0.8612], ["O", 0.5418, 0.7022, 0.29], ["Sc", 0.0319, 0.428, 0.8237], ["O", 0.8528, 0.8535, 0.3082], ["O", 0.2, 0.5155, 0.5654], ["O", 0.6992, 0.9087, 0.507], ["Sc", 0.3468, 0.6771, 0.2858], ["O", 0.8743, 0.429, 0.4146], ["Sc", 0.0451, 0.9196, 0.7802], ["Sc", 0.8475, 0.602, 0.4077], ["Mg", 0.8373, 0.5134, 0.7463], ["O", 0.3962, 0.8274, 0.8209], ["Sc", 0.5213, 0.5898, 0.3686], ["O", 0.9206, 0.2186, 0.6019], ["O", 0.3413, 0.7014, 0.4801], ["O", 0.1532, 0.1365, 0.7974], ["O", 0.0638, 0.7537, 0.5284], ["O", 0.7544, 0.0588, 0.2604], ["O", 0.6358, 0.783, 0.405], ["O", 0.1266, 0.3494, 0.4697], ["O", 0.565, 0.1774, 0.7793], ["Mg", 0.8567, 0.6126, 0.5463], ["Mg", 0.45, 0.502, 0.2522], ["Mg", 0.7651, 0.0782, 0.5546], ["Mg", 0.0053, 0.3476, 0.5342], ["O", 0.8228, 0.1952, 0.4832], ["Sc", 0.4454, 0.9742, 0.7614], ["O", 0.0611, 0.3645, 0.3449], ["O", 0.8138, 0.7113, 0.6044], ["O", 0.2554, 0.0396, 0.4936], ["O", 0.3137, 0.8368, 0.2883], ["O", 0.9591, 0.7134, 0.7319], ["O", 0.7372, 0.5712, 0.4811], ["Mg", 0.105, 0.3383, 0.2671], ["O", 0.1156, 0.5831, 0.8827], ["Mg", 0.2881, 0.1803, 0.3472], ["Mg", 0.1969, 0.7532, 0.8389], ["Mg", 0.1587, 0.8313, 0.3286], ["O", 0.7917, 0.4176, 0.2913], ["O", 0.5568, 0.3315, 0.6148], ["O", 0.4569, 0.1726, 0.3632], ["Mg", 0.9536, 0.4654, 0.3386], ["Mg", 0.713, 0.7472, 0.4748], ["Sc", 0.1783, 0.1871, 0.4906], ["O", 0.0545, 0.1445, 0.2391], ["O", 0.9082, 0.4617, 0.5451], ["Sc", 0.4954, 0.8449, 0.5264], ["O", 0.5705, 0.0363, 0.5772], ["O", 0.0387, 0.0559, 0.5507], ["Sc", 0.3659, 0.6596, 0.776], ["Mg", 0.9437, 0.8005, 0.6646], ["Sc", 0.9766, 0.3503, 0.6657], ["O", 0.5437, 0.6295, 0.5292], ["Sc", 0.628, 0.709, 0.6037], ["O", 0.6857, 0.5506, 0.3575], ["Sc", 0.3256, 0.5177, 0.5011], ["O", 0.3085, 0.4402, 0.772], ["O", 0.6235, 0.5012, 0.2465], ["O", 0.5563, 0.1803, 0.2584], ["O", 0.2573, 0.8741, 0.401], ["O", 0.9792, 0.2651, 0.7465], ["Mg", 0.5315, 0.4338, 0.4913], ["O", 0.3576, 0.2519, 0.7001], ["O", 0.2361, 0.9196, 0.7511], ["O", 0.4146, 0.4654, 0.4341], ["O", 0.3599, 0.7582, 0.7042], ["O", 0.9807, 0.6592, 0.3396], ["O", 0.6409, 0.9971, 0.734], ["Sc", 0.136, 0.9462, 0.5642], ["Mg", 0.616, 0.3491, 0.8187], ["O", 0.5621, 0.9532, 0.3583], ["O", 0.9522, 0.3415, 0.225], ["Sc", 0.298, 0.5783, 0.64], ["O", 0.8581, 0.0646, 0.3822], ["Sc", 0.7623, 0.2003, 0.7644], ["Mg", 0.0149, 0.9534, 0.2569], ["O", 0.1401, 0.6033, 0.776], ["O", 0.7342, 0.927, 0.6268], ["O", 0.8288, 0.3911, 0.8118], ["Mg", 0.2715, 0.3156, 0.8401], ["O", 0.9427, 0.8225, 0.43], ["O", 0.1379, 0.8419, 0.639], ["O", 0.1394, 0.9987, 0.3195], ["O", 0.2746, 0.5063, 0.2399], ["Sc", 0.15, 0.7238, 0.7081], ["Sc", 0.9829, 0.9763, 0.3754], ["O", 0.0511, 0.0159, 0.6858], ["O", 0.8792, 0.9238, 0.8016], ["Sc", 0.5807, 0.3408, 0.3044], ["Sc", 0.6942, 0.0031, 0.4336], ["Mg", 0.7532, 0.2412, 0.2495], ["Sc", 0.367, 0.3348, 0.6199], ["O", 0.6354, 0.4484, 0.7475], ["Mg", 0.2345, 0.3955, 0.3855], ["Sc", 0.3873, 0.8006, 0.4058], ["H", 0.0348, 0.1571, 0.2013], ["H", 0.0306, 0.746, 0.2071], ["H", 0.9812, 0.4343, 0.2111], ["H", 0.8493, 0.0831, 0.2496], ["H", 0.1341, 0.5548, 0.9178], ["H", 0.7365, 0.0976, 0.8696], ["H", 0.4874, 0.3791, 0.8993], ["H", 0.0166, 0.8098, 0.8811]]}, "definitions": "The barrier for holes is the channel's valence edge less the insulator's, and that for electrons is the insulator's conduction edge less the channel's. By our own rule, the glass's valence edge passes over one filled level for every 20 anions, which in oxides usually puts it 0.2 to 0.7 eV under the highest, and with nitrogen can put it further. Its conduction edge passes over up to as many empty levels that are spread over fewer than ten atoms.", "run_times": ["r²SCAN and HSE06 on the channel in our DFT code, 2 runs (3 to 12 atoms): 22 to 28 s each on 16 vCPUs (AMD EPYC, Intel Xeon).", "melt, quench and vibrations of the glass with PET-MAD, 6 runs (117 atoms): 1,901 to 2,045 s each on 4 vCPUs (AMD EPYC).", "r²SCAN relaxation of the glass in our DFT code, 6 runs (117 atoms): 92 to 457 s each on 16 vCPUs (AMD EPYC, Intel Xeon).", "levels of the glass in our DFT code, once with HSE06 and twice with dielectric-dependent PBE0, 6 runs (117 atoms): 309 to 605 s each on 16 vCPUs (AMD EPYC, Intel Xeon).", "melt and quench of the film with PET-MAD, 16 runs (138 atoms): 1,009 to 2,768 s each on 4 vCPUs (AMD EPYC, Intel Xeon).", "relaxation of the sheet on the film with PET-MAD and D3, 16 runs (174 atoms): 418 to 771 s each on 4 vCPUs (AMD EPYC).", "r²SCAN+rVV10 relaxation of the stack in our DFT code, 16 runs (174 atoms): 67 to 212 s each on 16 vCPUs (AMD EPYC, Intel Xeon)."]}